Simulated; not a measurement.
{"formula": "Rb2Cr2O7", "space_group": "C2/c", "property": "lattice thermal conductivity", "of": {"temperature_K": 300}, "method": {"name": "the phonons' Boltzmann equation with three-phonon, four-phonon and isotope scattering, and wave-like tunnelling between branches, on forces from r²SCAN", "program": "The DFT code, phono3py 4.13 and FourPhonon 1.3, with our own scripts for the force constants", "known_error": "In our tests near 300 K, some in PBEsol, crystals that were too anharmonic for this method or had imaginary modes came out at 0.3 to 4 times the measured value."}, "notes": ["An element's sites are numbered in the order in which the structure lists them.", "Wavevectors q are in the reciprocal axes of the conventional cell.", "The remaining notes are on the crystal's structure and ground state.", "In a chromate or an alkali metal's vanadate, the gap in r²SCAN can be too wide, as four were by 15 to 23% in our tests."], "caution": "Some of these results are doubtful; see the notes after them.", "values": {"conductivity_W_per_m_K": null}, "structure": {"cell": {"a": 13.326, "b": 7.605, "c": 7.712, "beta": 91.57}, "sites": [["Rb", "8f", 0.1461, 0.1453, 0.3516], ["Cr", "8f", 0.101, 0.3289, 0.859], ["O", "4e", 0, 0.5632, 0.25], ["O", "8f", 0.0585, 0.2016, 0.0073], ["O", "8f", 0.1583, 0.2093, 0.7203], ["O", "8f", 0.1763, 0.4737, 0.9397]], "relaxed_in": "r²SCAN", "starting_structure": "a measured one from the Crystallography Open Database"}, "ground_state": {"method": "r²SCAN", "program": "dft", "energy_above_hull_meV_per_atom": 0, "magnetic_order": "none"}, "notes_on_the_results": {"notes": ["The conductivity isn't settled, since the calculation gives its phonons a mean width of 20.1% of their frequencies, counting none as over 100%, which is too wide for the method, whose limit is 8%. That width may be the method's error, since the crystal has stiff bonds, with phonons up to 1037 cm⁻¹, and where such bonds swing, as in a molecular ion, this method can overstate four-phonon scattering. Without four-phonon scattering, whose calculated rates are unsure once they are so high, the mean width would be 5.9%. The fitted force constants give no imaginary phonon.", "The solution itself came to 0.44 W/(m K), as a mean over directions. That and the figures below may be far off, and count as no values. In our tests, crystals that were too anharmonic mostly came out at 0.4 to 0.9 times their measured conductivities, but CuI at 4 times. The force constants were fitted to the forces in 70 randomly displaced supercells, with Born charges found by perturbation theory with r²SCAN.", "By direction, the solution came to 0.43 W/(m K) along a, 0.43 along b and 0.44 along c.", "The heat capacity is 1.76 MJ/(m³ K). In displacements as large as classical thermal motion's, the cubic forces are 15% of the harmonic ones. The strongest bonds set that figure, which says little of a loosely held atom. Over all the modes, most of which carry little heat, the phonons' widths are on average 20.1% of their frequencies, and would be 5.9% without four-phonon scattering. Four-phonon collisions make 56% of the scattering of those that carry the heat.", "Half of the heat is carried by phonons below 33 cm⁻¹, and nine tenths below 786, in a spectrum that reaches 1037 and whose widest gap runs from 599 to 777. Half is carried by free paths of over 1.2 nm, in modes that hold 1.3% of the heat capacity. Half is carried by phonons that are faster than 1.5 km/s, and half by those that live longer than 0.75 ps. These medians follow whichever modes still carry the heat, so more scattering can raise them.", "By frequency, in steps of 100 cm⁻¹ from zero, the shares of the heat are 80, 3, 1, 3, 2, 0, 0, 4 and 5%, with 1% above 900. By branch, counted from the lowest at each wavevector, the first 6 carry 17, 25, 7, 10, 3 and 3%, and the other 60 together 34%.", "These are the 8 modes with the largest shares of the heat on this mesh of 294 wavevectors, each with its number of equivalent wavevectors, its frequency, speed and lifetime, and their joint share: branch 4 at q = (1/3, 0, 0), ×2, 30 cm⁻¹, 3.5 km/s, 2.2 ps, 3.6%; branch 2 at q = (0, 1/7, 0), ×2, 10 cm⁻¹, 1.5 km/s, 12 ps, 2.5%; branch 2 at q = (0, 1/7, 1/7), ×4, 19 cm⁻¹, 2.2 km/s, 3.0 ps, 2.5%; branch 2 at q = (0, 0, 1/7), ×2, 10 cm⁻¹, 2.1 km/s, 6.1 ps, 2.5%; branch 3 at q = (0, 1/7, 0), ×2, 20 cm⁻¹, 3.1 km/s, 2.5 ps, 2.4%; branch 2 at q = (1/3, 0, 1/7), ×2, 22 cm⁻¹, 2.2 km/s, 4.5 ps, 2.2%; branch 1 at q = (0, 0, 1/7), ×2, 9 cm⁻¹, 1.5 km/s, 8.5 ps, 1.8%; branch 2 at q = (1/3, 0, 0), ×2, 12 cm⁻¹, 1.7 km/s, 4.6 ps, 1.8%. The modes nearest Γ also stand for the longer waves that the mesh misses, so their shares, and those of the lowest frequencies, depend on the mesh. The four-phonon rates are sampled at random, so the lifetime and share of a mode that is scattered mostly that way can be far off.", "It would be 53% higher without four-phonon scattering, the same with one isotope of each element, and the same by relaxation times, which treat every collision as resisting the flow. Tunnelling between modes gives 73% of it, or 0.32 W/(m K), which is left out of the shares of the heat above. Our own correction for the longest sound waves, which phono3py's mesh samples poorly, gives 3% of the conductivity. In grains of 100 nm, whose walls scatter every phonon, it is 0.43 W/(m K), or 98% as much. That includes 0.32 W/(m K) of tunnelling, which was calculated again with the walls' scattering added to the modes' widths. Of the heat in those grains, tunnelling aside, half is carried below 34 cm⁻¹ and nine tenths below 786, and the lowest three branches carry 49%. With tunnelling, the conductivity within such a grain is 0.43 W/(m K) along a, 0.43 along b and 0.44 along c. Tunnelling isn't calculated again for the mean values without four-phonon scattering and with one isotope of each element, but is held at 0.32 W/(m K).", "By the fitted force constants, the lowest optical mode at Γ is 24 cm⁻¹, with 51% of its kinetic energy on Rb, 31% on O (19% on O4) and 18% on Cr; and the lowest mode of the waves that double the cell, at the zone-boundary point q = (1, 0, 0), is 20 cm⁻¹, moving the atoms mostly along b, with 53% of its kinetic energy on Rb, 29% on O (16% on O4) and 18% on Cr. Under 40 cm⁻¹ the fit can be off by tens of cm⁻¹, and can hide a weak instability. A mode can be low because its atoms are heavy, so these shares needn't show which atom is held most loosely.", "At 300 K its phonons are strongly damped. Heat then also shifts their frequencies, which is left out, and can change the value by a third or more. The widths and the four-phonon share may be too high, and the conductivity too low, since the crystal has stiff bonds, with phonons up to 1037 cm⁻¹, and where such bonds swing, as in a molecular ion, this method can overstate four-phonon scattering.", "A separate calculation of its harmonic spectrum, by frozen waves, found no imaginary mode at its own wavevectors."]}, "run_times": {"this_property": ["Drawing of randomly displaced supercells: 2 s on 4 vCPUs (AMD EPYC).", "r²SCAN single point, 70 runs: from 6 s (88 atoms, 2 k-points) to 31 s (88 atoms, 4 k-points) on 16 vCPUs, summing to 17 min.", "r²SCAN single point, 4 runs (66 atoms, 2 k-points): 18 to 20 s each on 4 vCPUs (AMD EPYC), summing to 75 s.", "r²SCAN DFPT permittivity and Born charges with their ground state (22 atoms, 3×3×3 k-mesh, further k-points of its own for the field's response): 15 s on 16 vCPUs (AMD EPYC).", "phono3py and FourPhonon, phonon Boltzmann transport with three-phonon scattering and randomly sampled four-phonon processes, after a fit of force constants to given forces (22 atoms, 294 three-phonon q-points): 6.4 min on 16 vCPUs (AMD EPYC).", "Together these used 6.5 vCPU-hours."]}}